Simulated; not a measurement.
{"formula": "Mg2Au4ZnGe", "space_group": "R-3m", "property": "Bader charges", "method": {"name": "r²SCAN, with Bader's analysis of the density", "program": "our DFT code", "known_error": "In our tests on over 100 crystals, our DFT code's and VASP's mean charges of an element differed by 0.01 e in the median, and by about 0.3 e at most, in perchlorates, where our DFT code's match a calculation with all the electrons."}, "notes": ["Sites are numbered by element in the order of the structure's list, and are given only where an element's atoms differ by 0.05 e or more.", "A Bader charge is not an oxidation state: in a salt it's usually smaller, and in an alloy it also counts how the atoms share the space.", "Our own script averages the atoms' charges, and gives any maximum of the density on a bond between two like atoms of a non-metal or metalloid to those atoms.", "Electrons between the atoms, as in an electride, count as an atom's unless the density has a maximum there.", "The values leave out spin–orbit coupling."], "structure": {"cell": {"a": 4.577, "c": 22.649}, "sites": [["Mg", "6c", 0, 0, 0.249], ["Au", "6c", 0, 0, 0.1207], ["Au", "6c", 0, 0, 0.37], ["Zn", "3a", 0, 0, 0], ["Ge", "3b", 0, 0, 0.5]], "relaxed_in": "r²SCAN", "starting_structure": "a calculated one from the Alexandria database"}, "values": {"mean_charges_e": {"Mg": 1.65, "Au": -1.0, "Zn": 0.54, "Ge": 0.16}, "charges_of_unlike_sites_e": {"Au1": -1.04, "Au2": -0.95}, "mean_basin_volumes_Å3": {"Mg": 5.6, "Au": 24.1, "Zn": 12.2, "Ge": 17.2}}, "ground_state": {"method": "r²SCAN", "program": "our DFT code", "energy_above_hull_meV_per_atom": 85, "magnetic_order": "none"}, "run_times": {"this_property": ["Our DFT code, r²SCAN single point with Bader charges (8 atoms, 864 k-points): 31 s on 4 vCPUs (Intel Xeon)."]}}